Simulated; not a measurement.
{"formula": "K2La2US6", "space_group": "C2/m", "property": "magnetic ground state among collinear orders", "method": {"name": "r²SCAN+rVV10", "program": "dft", "known_error": "On compounds of Ce, Yb and the actinides in our tests, it told rightly whether a magnet has a net moment or is an antiferromagnet in 29 of 41, and gave moments to 30 of 43 that have no magnetic order. Its competing phases and elements may have used any of our builds. Put on one zero, their energies agreed within 0.13 meV per atom in nine of ten, but about one magnetic run in fifty ended in another state."}, "notes": ["The moments are spins alone, and a site's is that within a sphere whose radius is about 0.4 of its atom's shortest bond.", "The values with spin–orbit coupling rest on a further run, with no atom moved and the spins started along c. All the others leave it out. A small change in an actinide's spin doesn't show that the coupling matters little.", "A partly filled 5f shell has several states in r²SCAN, and a calculation can end in one that is up to 0.1 eV per atom above the lowest, with another gap and another ranking of the magnetic orders.", "The moments on uranium are the spins alone, without the orbital moment, which opposes the spin and is usually as large or larger. The real moments on uranium, and their order, may be quite different, or they may vanish.", "r²SCAN puts the filled 5f levels of uranium too high and the empty ones too low, so the real gap may be much wider than r²SCAN's.", "With spin–orbit coupling a gap in r²SCAN+rVV10 is usually too narrow, so it needn't be nearer the real one than the gap without."], "caution": "Some of these results are doubtful; see the notes after them.", "values": {"magnetic_order": "antiferromagnetic", "kind_of_order_is_decided_in_this_method": false, "net_moment_μB_per_formula_unit": 0.0, "site_moments_μB": {"U": [1.9, -1.9]}, "with_spin_orbit": {"sizes_of_spin_moments_μB": {"U": 1.77}}, "without_it_on_the_same_k_points": {"sizes_of_spin_moments_μB": {"U": 1.9}}, "list_of_orders_from_another_structure_or_filling": [{"order": "the ground state's order (spins opposed in half of the U–U pairs at 7.24 Å and all at 7.70 Å)", "energy_meV_per_magnetic_atom": -56}, {"order": "parallel spins", "energy_meV_per_magnetic_atom": 0}, {"order": "spins opposed in none of the U–U pairs at 7.24 Å and all at 7.70 Å", "energy_meV_per_magnetic_atom": 0.0}, {"order": "spins opposed in all of the U–U pairs at 7.24 Å and all at 7.70 Å", "energy_meV_per_magnetic_atom": 0.2}]}, "structure": {"cell": {"a": 7.31, "b": 12.549, "c": 7.687, "beta": 108.55}, "sites": [["K", "4g", 0, 0.17, 0], ["La", "4h", 0, 0.3345, 0.5], ["U", "2c", 0, 0, 0.5], ["S", "4i", 0.2428, 0, 0.298], ["S", "8j", 0.2247, 0.1608, 0.702]], "relaxed_in": "r²SCAN+rVV10", "starting_structure": "a calculated one from the Alexandria database"}, "ground_state": {"method": "r²SCAN+rVV10", "program": "dft", "energy_above_hull_meV_per_atom": 61}, "notes_on_the_results": {"notes": ["By their coarse meshes of k-points, the list's energies can be several meV off.", "The magnetic order is undecided, since the lowest states are too close to rank with confidence. One of them has a net moment of 2.0 μB per formula unit, and the values are for another. Spins are opposed in half of the U–U pairs at 7.26 Å and in all at 7.31 Å. The spins form alternating (1 1 −1) layers, 5.5 Å apart. With its spins parallel, the net moment is 2.00 μB per formula unit, which counts the spin outside the spheres too.", "This is the lowest state found from seven collinear starts. The list's distances and energies, per U, are from rougher runs with fewer k-points, on the structure to which parallel spins first relaxed. With the two compared states relaxed and with the full k-points, this state lies 0.3 meV per U below parallel spins. The gap depends on the order: in r²SCAN+rVV10 and on the same k-points, another state, with a net moment of 2.0 μB per formula unit, has a gap that is 0.10 eV narrower. The list leaves out further states, from +0.3 up.", "Parallel spins gain 61 meV per U by a distortion that changes the crystal's symmetry, to which an opposed order led, and the comparison allows for that. Much of that gain may come from another filling of the f orbitals, and not from the atoms' moves.", "In its magnetic order, a distortion strains the crystal by up to 0.2%, which is averaged out in the structure that is given.", "The list is from before parallel spins gained 61 meV per U, so its differences hold much of that gain, and aren't couplings of the spins."]}}